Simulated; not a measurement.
{"formula": "Cu2ZnGeS4", "space_group": "I-42m", "property": "large polarons", "method": {"name": "r²SCAN, by Fröhlich's model and Feynman's solution of it, from the band masses, the Born charges and the vibrations at Γ", "program": "dft", "known_error": "In our tests on six simple semiconductors and halides, the electrons' coupling lay within 20% of the value that follows from measurements in five (listed by Devreese, arXiv:cond-mat/0004497) and was half of it in CuCl (whose measured phonon we took from memory), and holes, edges of d or f bands and compounds of Pb, Bi or Po weren't tested."}, "notes": ["Masses are in electron masses, at the polar phonons' energy from each band edge, and α is the Fröhlich coupling. The model leaves out short-range forces, which can trap a carrier whatever its α.", "The remaining notes are on the crystal's structure and ground state.", "r²SCAN puts Cu's and Ag's filled d levels too high, so such a compound's gap is typically 0.6 to 1.1 eV too narrow, and can close."], "caution": "Some of these results are doubtful; see the notes after them.", "values": {"electron_frohlich_coupling": 0.228, "electron_polaron_binding_meV": 8.4, "electron_polaron_mass_m_e": 0.19, "hole_frohlich_coupling": 0.448, "hole_polaron_binding_meV": 17, "hole_polaron_mass_m_e": 0.75, "mean_longitudinal_polar_phonon_meV": 37}, "structure": {"cell": {"a": 5.28, "c": 10.626}, "sites": [["Cu", "4d", 0, 0.5, 0.25], ["Zn", "2a", 0, 0, 0], ["Ge", "2b", 0, 0, 0.5], ["S", "8i", 0.2422, 0.2422, 0.373]], "relaxed_in": "r²SCAN", "starting_structure": "a calculated one from the Materials Project"}, "ground_state": {"method": "r²SCAN", "program": "dft", "energy_above_hull_meV_per_atom": 0, "magnetic_order": "none"}, "notes_on_the_results": {"notes": ["ε∞ is 8.12 and ε₀ is 10.5, and 1/ε∞ − 1/ε₀, as a mean over directions, is 0.0276. The longitudinal polar modes that screen most lie between 22 and 48 meV.", "Electrons, at Γ: the conductivity mass is 0.18, and α uses ⟨√m⟩² = 0.18. Summed over the polar modes, α is 0.23, and with a mean phonon of 37 meV the length √(ħ/2mω) is 24.1 Å. The polaron is bound by 8.4 meV, and its mass is 0.19.", "Holes, at Γ: the conductivity mass is 0.69, and α uses ⟨√m⟩² = 0.68, over 2 bands. Summed over the polar modes, α is 0.45, and with a mean phonon of 37 meV the length √(ħ/2mω) is 12.4 Å. The polaron is bound by 16.5 meV, and its mass is 0.75. By direction and band, the masses run from about 0.18 to 3.5 or more, so one mass stands for them only roughly.", "With so narrow a calculated gap, ε∞ and a light band's mass can be far off, and the polarons' values with them."]}, "run_times": {"this_property": ["r²SCAN DFPT Γ-point phonons, permittivity and Born charges with their ground state (8 atoms, 245 k-points, 2,400-point k-mesh for the field's response in a reduced basis): 9.8 min on 16 vCPUs (AMD EPYC).", "r²SCAN single point with band energies, 2 runs (8 atoms, 147 k-points): 7 s (bands at 4 k-points) and 12 s (bands at 49 k-points) on 4 vCPUs (AMD EPYC).", "Together these used 2.6 vCPU-hours."]}}